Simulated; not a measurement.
{"formula": "Sr2Ti6O11N2", "space_group": "Cm", "property": "orbital make-up of the electronic states", "method": {"name": "r²SCAN, with Löwdin's projections of the states", "program": "our DFT code", "known_error": "In our tests on 61 crystals, our DFT code and VASP agreed within 0.05 eV on a centre and 1 point on a share nine times in ten, but another choice of orbitals often changes a share by 10 to 60% of itself, and typically moves a centre by 0.1 eV, or by 0.3 for an early metal's d and 0.7 for a metal's p."}, "notes": ["Our DFT code projects the states on free atoms' orbitals, made orthogonal by Löwdin's method, and our own script averages over energy, so counts and shares are approximate.", "A shell's centre is the mean energy of the middle 80% of its filled states, over all its element's atoms, and its marks are the means around their 10% and 90% points. Its count includes its share of the bonds, so a formally empty shell has one too.", "What a shell has below the lowest energy that is counted, as in the 2s bands of N, O and F, is left out, so its count can be short.", "Energies are from the valence-band top, and states are counted down to −12 eV. A shell may have gaps between its marks, so its centre is a mean and needn't be a level. Weight in a distant band can pull a mark far out, and the centre too.", "The shares of the highest filled and the lowest empty state are means over any states that are degenerate with them. Those within 0.3 eV can differ, since a flatter band nearby can outweigh that state.", "The rest of the states lies in shells that aren't named, such as most elements' outer s, or in no orbital, as between the atoms. Most metals' empty p shells aren't projected on, so their neighbours' counts and shares take in part of that weight.", "The empty d shell of Sr is projected on for the shares, and not for the counts.", "The d shell of Sr is wide enough to take in part of the neighbours' states, so its weight in the filled states can be too high.", "The remaining notes are on the crystal's structure and ground state.", "The gap in r²SCAN is typically 20 to 30% too narrow, by our tests."], "caution": "The crystal's structure or ground state is in some doubt; see the notes after the results.", "structure": {"cell": {"a": 15.051, "b": 3.821, "c": 9.236, "beta": 98.98}, "sites": [["Sr", "2a", 0, 0, 0], ["Sr", "2a", 0.0978, 0, 0.5327], ["Ti", "2a", 0.3113, 0, 0.0125], ["Ti", "2a", 0.3771, 0, 0.3448], ["Ti", "2a", 0.4307, 0, 0.6711], ["Ti", "2a", 0.6646, 0, 0.8634], ["Ti", "2a", 0.7094, 0, 0.2189], ["Ti", "2a", 0.7853, 0, 0.5352], ["O", "2a", 0.1816, 0, 0.894], ["O", "2a", 0.2415, 0, 0.2054], ["O", "2a", 0.2988, 0, 0.5475], ["O", "2a", 0.3793, 0, 0.8766], ["O", "2a", 0.4158, 0, 0.1619], ["O", "2a", 0.5414, 0, 0.7978], ["O", "2a", 0.6109, 0, 0.0771], ["O", "2a", 0.6673, 0, 0.3951], ["O", "2a", 0.6959, 0, 0.6821], ["O", "2a", 0.7819, 0, 0.0191], ["O", "2a", 0.9015, 0, 0.6734], ["N", "2a", 0.4759, 0, 0.4955], ["N", "2a", 0.8376, 0, 0.3599]], "relaxed_in": "r²SCAN", "starting_structure": "a calculated one from the Alexandria database"}, "values": {"filled_shells": {"Ti 3d": {"electrons_per_atom": 2.0, "centre_eV": -3.45, "lower_mark_eV": -5.0, "upper_mark_eV": -1.2}, "O 2p": {"electrons_per_atom": 5.0, "centre_eV": -3.08, "lower_mark_eV": -4.9, "upper_mark_eV": -1.3}, "N 2p": {"electrons_per_atom": 4.2, "centre_eV": -1.44, "lower_mark_eV": -3.8, "upper_mark_eV": -0.3}}, "shares_within_0.3_eV_of_the_valence_band_top_percent": {"N 2p": 56, "O 2p": 23, "Ti 3d": 15, "Sr 4d": 2, "the rest": 3}, "shares_within_0.3_eV_of_the_conduction_band_bottom_percent": {"Ti 3d": 87, "O 2p": 8, "N 2p": 2, "Sr 4d": 1, "the rest": 1}, "shares_of_the_highest_filled_state_percent": {"N 2p": 62, "O 2p": 17, "Ti 3d": 16, "Sr 4d": 2, "the rest": 3}, "shares_of_the_lowest_empty_state_percent": {"Ti 3d": 88, "O 2p": 8, "N 2p": 2, "Sr 4d": 2, "the rest": 1}}, "ground_state": {"method": "r²SCAN", "program": "our DFT code", "energy_above_hull_meV_per_atom": 54, "magnetic_order": "none"}, "notes_on_the_results": {"notes": ["The remaining notes are on the crystal's structure and ground state.", "Another structure of this formula, one from the Materials Project in space group Cm too but with its atoms arranged differently, lies 16 meV per atom below the crystal."]}, "run_times": {"this_property": ["Our DFT code, r²SCAN single point with density of states, 2 runs (21 atoms, 147 k-points, 1,350-point k-mesh for the density of states): 98 to 99 s each on 16 vCPUs (AMD EPYC).", "Of these, the runs added for the analysis of the shells (methods run: r²SCAN) used 26 vCPU-minutes.", "Of these, the runs added for the analysis of the band edges (methods run: r²SCAN) used 26 vCPU-minutes.", "A calculation may also rest on runs that weren't added for it."]}}